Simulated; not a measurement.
{"formula": "Ca3Au8Bi", "space_group": "P3m1", "property": "electric field gradients and quadrupole couplings", "method": {"name": "r²SCAN", "program": "dft", "known_error": "These runs use's own PAW data, which differ from the ground state's."}, "notes": ["Spin–orbit coupling is left out, which can move the gradients at and beside Au and Bi. In our tests it moved some heavy elements' by next to nothing, and Bi's in Bi₂Se₃ by over half."], "values": {"sites": {"Ca1": {"Vzz_1e21_V_per_m2": 0.06, "asymmetry": 0.0, "isotope": "43Ca", "quadrupole_coupling_size_MHz": 0.062, "highest_NQR_line_MHz": 0.013}, "Ca2": {"Vzz_1e21_V_per_m2": -0.76, "asymmetry": 0.0, "isotope": "43Ca", "quadrupole_coupling_size_MHz": 0.746, "highest_NQR_line_MHz": 0.16}, "Ca3": {"Vzz_1e21_V_per_m2": -0.1, "asymmetry": 0.0, "isotope": "43Ca", "quadrupole_coupling_size_MHz": 0.095, "highest_NQR_line_MHz": 0.02}, "Au1": {"Vzz_1e21_V_per_m2": -28.0, "asymmetry": 0.0, "isotope": "197Au", "quadrupole_coupling_size_MHz": 371, "highest_NQR_line_MHz": 185}, "Au2": {"Vzz_1e21_V_per_m2": -15.0, "asymmetry": 0.0, "isotope": "197Au", "quadrupole_coupling_size_MHz": 198, "highest_NQR_line_MHz": 99.0}, "Au3": {"Vzz_1e21_V_per_m2": -19.6, "asymmetry": 0.27, "isotope": "197Au", "quadrupole_coupling_size_MHz": 259, "highest_NQR_line_MHz": 131}, "Au4": {"Vzz_1e21_V_per_m2": -24.3, "asymmetry": 0.11, "isotope": "197Au", "quadrupole_coupling_size_MHz": 321, "highest_NQR_line_MHz": 161}, "Bi": {"Vzz_1e21_V_per_m2": 23.2, "asymmetry": 0.0, "Vzz_axis": "along c (towards a neighbouring Ca)", "isotope": "209Bi", "quadrupole_coupling_size_MHz": 237, "highest_NQR_line_MHz": 39.5}}}, "structure": {"cell": {"a": 5.609, "c": 9.39}, "sites": [["Ca", "1a", 0, 0, 0], ["Ca", "1a", 0, 0, 0.3915], ["Ca", "1b", "1/3", "2/3", 0.5419], ["Au", "1c", "2/3", "1/3", 0.4546], ["Au", "1c", "2/3", "1/3", 0.9581], ["Au", "3d", 0.4973, 0.5027, 0.2157], ["Au", "3d", 0.8359, 0.1641, 0.6978], ["Bi", "1b", "1/3", "2/3", 0.9105]], "relaxed_in": "r²SCAN", "starting_structure": "a calculated one from the Alexandria database"}, "ground_state": {"method": "r²SCAN", "program": "dft", "energy_above_hull_meV_per_atom": 69, "magnetic_order": "none"}, "notes_on_the_results": {"notes": ["The gradients are for atoms at rest. Vzz is the tensor's principal value of largest size. A coupling is the size of eQVzz/h, for the isotope's tabulated quadrupole moment Q (Stone, IAEA, INDC(NDS)-0833, 2021, and for Bi arXiv:2503.19488). A site's number counts its element's sites in the structure's order.", "By Löwdin's projections in the DFT code, Bi's p orbital along the axis of Vzz holds 1.17 electrons, and the two across it 1.25 each on average. These counts move charge from anions to cations, so they compare only between sites with like neighbours, and to about 0.03 electron. In our tests an imbalance of under 0.2 electron followed the gradient poorly.", "The gradient at Au1, Au2, Au3 and Au4 is less sure than the known error says. Those of linear gold(I) were 11 to 38% too small, and those of square-planar gold(III) up to 1.9 mm/s off, most of all where the measured one is near zero.", "At Ca1, Ca2, Ca3, Au1, Au2, Au3 and Au4, a coarser mesh of k-points may change the gradient by up to a quarter, or by 0.04 × 10²¹ V/m² where it is small."]}, "run_times": {"this_property": ["r²SCAN single point with electric field gradients (12 atoms, 972 k-points): 2.2 min on 4 vCPUs (Intel Xeon).", "r²SCAN single point with electric field gradients on a coarser k-mesh as a check (12 atoms, 450 k-points): 1.8 min on 4 vCPUs (Intel Xeon).", "r²SCAN single point (12 atoms, 450 k-points): 61 s on 4 vCPUs (AMD EPYC).", "Together these used 20 vCPU-minutes."]}}